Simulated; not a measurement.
{"formula": "CeAl2AmO6", "space_group": "Imm2", "property": "magnetic ground state among collinear orders", "method": {"name": "r²SCAN+U (U = 1 eV on Ce)", "program": "dft", "known_error": "On oxides and halides of Ce and uranium we have tested it on only two measured magnets, which are too few to give its error."}, "notes": ["The moments are spins alone, and a site's is that within a sphere whose radius is about 0.4 of its atom's shortest bond.", "The values with spin–orbit coupling rest on a further run, with no atom moved and the spins started along c. All the others leave it out. A small change in Ce's spin doesn't show that the coupling matters little.", "The polarisation is averaged over about 0.1 eV.", "One compound that might be among its lowest competing phases, Ce₅Am₁₁O₂₄ (structure by analogy, space group P1, with 40 atoms in its primitive cell), went uncalculated, so the energy above the hull may be too low.", "Nearly all the compounds of Am from which the hull is built are copies of like elements' compounds, so a missing competing phase is likelier than usual.", "A partly filled 5f shell has several states in r²SCAN, and a calculation can end in one that is up to 0.1 eV per atom above the lowest, with another gap and another ranking of the magnetic orders. In our tests against measurement, r²SCAN bound trivalent americium too weakly, by about 0.8 eV for each Am atom, and tetravalent by 0.4. So it can make americium divalent where it really isn't.", "The moments on americium are the spins alone, without the orbital moment. In trivalent americium, the usual kind, the orbital moment cancels the spin, so americium may really have no moment.", "With a U, an order of the f orbitals can distort a crystal far more than it really does."], "caution": "Some of these results are doubtful; see the notes after them.", "values": {"magnetic_order": "ferromagnetic", "kind_of_order_is_decided_in_this_method": true, "net_moment_μB_per_formula_unit": 7.0, "magnetisation_T": 0.77, "site_moments_μB": {"Ce": 0.88, "Am": 5.58}, "spin_polarisation_at_fermi_level_percent": 100, "whole_band_gap_of_the_insulating_spin_eV": 4.73, "with_spin_orbit": {"sizes_of_spin_moments_μB": {"Ce": 0.89, "Am": 5.39}, "net_spin_moment_μB_per_formula_unit": 6.84}, "without_it_on_the_same_k_points": {"sizes_of_spin_moments_μB": {"Ce": 0.88, "Am": 5.58}, "net_spin_moment_μB_per_formula_unit": 7.0}, "list_of_orders": [{"order": "parallel spins", "energy_meV_per_magnetic_atom": 0}, {"order": "spins opposed in 1/4 of the Am–Am pairs at 5.30 Å, 1/3 at 5.32 Å, half at 5.36 Å and none of the Am–Ce pairs at 3.73 Å", "energy_meV_per_magnetic_atom": 5.9}, {"order": "Am opposed to Ce (spins opposed in none of the Am–Am pairs at 5.30 Å, none at 5.32 Å, none at 5.36 Å and all of the Am–Ce pairs at 3.73 Å)", "energy_meV_per_magnetic_atom": 7.7}]}, "structure": {"cell": {"a": 5.319, "b": 7.47, "c": 5.364}, "sites": [["Ce", "2a", 0, 0, 0], ["Al", "4d", 0, 0.2502, 0.4984], ["Am", "2b", 0, 0.5, 0.9948], ["O", "2a", 0, 0, 0.5522], ["O", "2b", 0, 0.5, 0.4439], ["O", "8e", 0.2492, 0.2784, 0.7493]], "relaxed_in": "r²SCAN+U (U = 1 eV on Ce)", "starting_structure": "a guess, made by putting other elements into another crystal's structure, with its cell estimated from like compounds, by learned potentials and a fit to DFT's volumes"}, "ground_state": {"method": "r²SCAN+U", "program": "dft", "energy_above_hull_meV_per_atom": 7}, "notes_on_the_results": {"notes": ["By their coarse meshes of k-points, the list's energies can be several meV off.", "The crystal's relaxation began in space group Cm with 10 atoms in the primitive cell, and ended within 0.03 Å of the higher symmetry of space group Imm2.", "The pairs of Am spins that O bridges at over 140° are Am–O–Am at 5.31 Å (167 to 174°) and 5.36 Å (180°).", "This is the lowest state found from 11 collinear starts. The list's distances and energies, per Ce or Am atom, are from rougher runs with fewer k-points, on the structure relaxed from parallel spins. With the two compared states relaxed and with the full k-points, the best other state of short period, with Am opposed to Ce, lies 7.3 meV per Ce or Am atom higher. An order that turns over less often, as with two layers up and two down, or unevenly, as with one spin in four, lies closer to parallel spins, at +6.0 meV per Ce or Am atom with the full k-points, but isn't counted as the best other state. The list leaves out further states, from +11.8 up.", "An order of the f orbitals strains the crystal by up to 0.2% and shifts atoms by up to 0.02 Å, which is averaged out in the structure that is given. Before that averaging, Am has 12 O at 2.41 to 2.96 Å.", "The electrons with a U may settle in several states, and this is the lowest that a search found in this cell. The orbitals with a U have less symmetry than the starting structure, and the atoms were free to follow. The moment on Ce is the spin alone, without the orbital moment, which opposes the spin and is usually larger. A run that starts from free atoms' orbitals, with high parallel spins, ends instead in another metallic state. Before DFT's relaxation, which may have begun from a structure that a learned potential had relaxed, that lies 2 meV per atom above the lowest state that a search of the orbitals finds.", "It is a half-metal, with its gap in the minority spin. r²SCAN puts the filled 5f levels of americium too high and the empty ones too low, which can close a gap, and then makes its magnetic order and spin polarisation unreliable. Such salts are usually insulators, so the real crystal may well have a gap.", "Spin–orbit coupling takes the ground state's density of states at the Fermi level from 0.27 to 0.18 per eV per atom."]}}